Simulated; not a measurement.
{"formula": "K3YF6", "space_group": "P2_1/c", "property": "the optical frequencies, with the atoms that move in each", "method": {"name": "lattice dynamics at Γ, starting from the crystal as relaxed in HSE06", "program": "our DFT code", "run_in": "HSE06", "as_run": ["Our DFT code calculated the vibrations at Γ by perturbation theory in HSE06, for the relaxed crystal. The force constants come from a coarser k-mesh than usual, and are corrected by the change that r²SCAN shows between the two."], "in_general": "The harmonic frequencies at the zone centre of the primitive cell are calculated in the ground state's own method and magnetic order, for a metal or an insulator. They leave out the longitudinal shift, anharmonicity and the rest of the zone, so they can't show that a crystal is stable. Against 15 or more crystals' measurements, r²SCAN's and HSE06's highest frequency was typically 2 or 3% off, more if soft. Our DFT code gives the force constants, or VASP the forces on displaced atoms, from which our own scripts take them. The scripts impose the crystal's symmetry and the acoustic sum rule, and find the modes."}, "notes": ["Our DFT code calculated the vibrations at Γ by perturbation theory in HSE06, for the relaxed crystal. The force constants come from a coarser k-mesh than usual, and are corrected by the change that r²SCAN shows between the two."], "structure": {"cell": {"a": 6.35, "b": 6.591, "c": 11.002, "beta": 124.34}, "sites": [["K", "2a", 0, 0, 0], ["K", "4e", 0.2247, 0.0511, 0.7427], ["Y", "2d", 0.5, 0, 0.5], ["F", "4e", 0.1738, 0.1784, 0.4503], ["F", "4e", 0.2529, 0.7339, 0.4236], ["F", "4e", 0.3962, 0.0632, 0.2785]], "relaxed_in": "HSE06", "starting_structure": "a calculated one from the Materials Project"}, "values": {"lowest_optical_vibration_at_Γ_in_cm⁻¹": 37, "highest_vibration_at_Γ_without_the_longitudinal_shift_in_cm⁻¹": 460}, "notes_on_the_results": {"notes": ["Optical vibrations at Γ in cm⁻¹, each with the element that has the largest share of its kinetic energy: 37 (59% F), 38 (54% F), 40 (63% F), 54 (81% F), 66 (81% F), 76 (69% K), 78 (38% K), 82 (42% K), 92 (70% K), 94 (69% F), 98 (74% K), 100 (91% K), 100 (74% F), 102 (72% F), 104 (47% K), 108 (63% K), 109 (79% K), 125 (74% F), 126 (45% K), 126 (78% K), 137 (49% K), 138 (72% K), 139 (77% K), 140 (72% K), 147 (57% F), 147 (50% K), 151 (53% F), 154 (50% F), 158 (42% K), 162 (59% K), 166 (50% F), 170 (46% F), 185 (70% F), 190 (70% F), 190 (94% F), 196 (66% F), 208 (100% F), 214 (56% F), 215 (87% F), 216 (100% F), 219 (98% F), 224 (65% F), 225 (55% F), 239 (99% F), 239 (78% F), 354 (100% F), 363 (100% F), 365 (100% F), 366 (74% F), 370 (73% F), 373 (73% F), 388 (71% F), 389 (99% F), 393 (73% F), 406 (68% F), 458 (100% F), 460 (100% F). In a polar crystal these are the transverse frequencies.", "Each element's frequency in cm⁻¹, if one of its atoms moved in every primitive cell, all in step, with the other atoms held, as a root mean square over sites and directions: K 128, Y 233 and F 250. The root mean square of all the frequencies at Γ, with the three acoustic ones as zero, is 219 cm⁻¹."]}, "run_times": {"this_calculation": ["Our DFT code, HSE06 DFPT Γ-point phonons with their ground state (20 atoms, 12 k-points): 5.1 min on 16 vCPUs (AMD EPYC).", "Our DFT code, r²SCAN DFPT Γ-point phonons with their ground state, 2 runs (20 atoms): 16 s (12 k-points) and 27 s (24 k-points) on 16 vCPUs (AMD EPYC).", "Together these used 94 vCPU-minutes."]}}